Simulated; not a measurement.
{"formula": "HfCu2Zn2", "space_group": "Pmmn", "property": "electric field gradients and quadrupole couplings", "method": {"name": "r²SCAN", "program": "dft", "known_error": "In our tests on 74 crystals, 83 quadrupole couplings of various elements lay typically 10% from the measured ones, and within 25% four times in five, though small ones can be far off."}, "notes": ["The gradients are for atoms at rest. Vzz is the tensor's principal value of largest size. A coupling is the size of eQVzz/h, for the isotope's tabulated quadrupole moment Q (Stone, IAEA, INDC(NDS)-0833, 2021). A site's number counts its element's sites in the structure's order.", "Spin–orbit coupling is left out, which can move the gradients at and beside Hf. In our tests it moved some heavy elements' by next to nothing, and Bi's in Bi₂Se₃ by over half."], "caution": "Some of these results are doubtful; see the notes after them.", "structure": {"origin_choice": 2, "cell": {"a": 2.988, "b": 4.21, "c": 11.585}, "sites": [["Hf", "2a", 0.25, 0.25, 0.2493], ["Cu", "2a", 0.25, 0.25, 0.6487], ["Cu", "2b", 0.25, 0.75, 0.9682], ["Zn", "2a", 0.25, 0.25, 0.8589], ["Zn", "2b", 0.25, 0.75, 0.53]], "relaxed_in": "r²SCAN", "starting_structure": "a calculated one from the Alexandria database"}, "values": {"sites": {"Hf": {"Vzz_1e21_V_per_m2": -22.6, "asymmetry": 0.18, "isotope": "177Hf", "quadrupole_coupling_size_MHz": 1838, "highest_NQR_line_MHz": 393}, "Cu1": {"Vzz_1e21_V_per_m2": 3.76, "asymmetry": 0.56, "Vzz_axis": "along a", "isotope": "63Cu", "quadrupole_coupling_size_MHz": 20.0, "highest_NQR_line_MHz": 10.5}, "Cu2": {"Vzz_1e21_V_per_m2": 1.92, "asymmetry": 0.01, "Vzz_axis": "along a", "isotope": "63Cu", "quadrupole_coupling_size_MHz": 10.2, "highest_NQR_line_MHz": 5.1}, "Zn1": {"Vzz_1e21_V_per_m2": 6.01, "asymmetry": 0.3, "isotope": "67Zn", "quadrupole_coupling_size_MHz": 17.7, "highest_NQR_line_MHz": 5.23}, "Zn2": {"Vzz_1e21_V_per_m2": 4.6, "asymmetry": 0.63, "isotope": "67Zn", "quadrupole_coupling_size_MHz": 13.6, "highest_NQR_line_MHz": 3.82}}}, "ground_state": {"method": "r²SCAN", "program": "dft", "energy_above_hull_meV_per_atom": 77, "magnetic_order": "none"}, "notes_on_the_results": {"notes": ["By Löwdin's projections, Cu1's d orbitals hold 9.73 electrons, and dxy + dx²−y² − (dxz + dyz)/2 − dz² is −0.01, with z along the axis of Vzz; Cu2's d orbitals hold 9.77 electrons, and dxy + dx²−y² − (dxz + dyz)/2 − dz² is −0.02, with z along the axis of Vzz. These counts move charge from anions to cations, so they compare only between sites with like neighbours, and to about 0.03 electron. A positive imbalance makes Vzz more positive, but uneven p orbitals, which aren't counted, often outweigh it.", "At Hf, Zn1 and Zn2, a coarser mesh of k-points may change the gradient by up to a quarter, or by 0.04 × 10²¹ V/m² where it is small."]}, "run_times": {"this_property": ["r²SCAN single point with electric field gradients, 2 runs (10 atoms): 19 s (1,232 k-points) and 34 s (2,660 k-points) on 16 vCPUs (AMD EPYC).", "r²SCAN single point (10 atoms, 576 k-points): 47 s on 4 vCPUs (AMD EPYC).", "Together these used 17 vCPU-minutes."]}}